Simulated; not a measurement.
{"formula": "SrCa2S3", "space_group": "Immm", "property": "infrared spectrum", "method": {"name": "r²SCAN, from the harmonic vibrations at Γ and the Born charges", "program": "dft", "known_error": "In our tests of r²SCAN on 200 measured infrared and Raman lines of 41 crystals, half of the frequencies were within 1.6% and nine in ten within 7%, soft ones worst, but no intensity was compared with a measurement."}, "notes": ["By symmetry, the optical modes are 2Ag + 2B2g + 2B3g, seen in Raman spectra alone; and 3B1u + 3B2u + 3B3u, seen in infrared spectra alone.", "Only a few kinds of bond are examined in naming a mode's motion, so it may also stretch others.", "The lines are at their harmonic, transverse frequencies. Stability away from Γ wasn't calculated. Intensities are areas, averaged over directions and for a mole of the formula as it's written. A relative one has the largest as 100, and is null where symmetry forbids the line. Brackets give the direction of the field that is absorbed. Only the main shares of the kinetic energy are given.", "The remaining notes are on the crystal's structure and ground state.", "The gap in r²SCAN is typically 20 to 30% too narrow, by our tests."], "caution": "Some of these results are doubtful; see the notes after them.", "structure": {"cell": {"a": 4.104, "b": 5.835, "c": 12.338}, "sites": [["Sr", "2a", 0, 0, 0], ["Ca", "4i", 0, 0, 0.3333], ["S", "2d", 0.5, 0, 0.5], ["S", "4j", 0.5, 0, 0.1744]], "relaxed_in": "r²SCAN", "starting_structure": "a calculated one from the Alexandria database"}, "values": {"infrared_active_lines": 9, "strongest_line_cm-1": 221, "its_intensity_km_per_mol": 691, "total_intensity_km_per_mol": 2482, "highest_polar_longitudinal_frequency_cm-1": 333, "lines": [{"frequency_cm-1": 122, "symmetry": "B3u (∥ a)", "relative_intensity": 3, "raman_active": false, "kinetic_energy": "Sr 58%, Ca 23%, S 19%"}, {"frequency_cm-1": 136, "symmetry": "B2u (∥ b)", "relative_intensity": 2, "raman_active": false, "kinetic_energy": "Sr 51%, S 26%, Ca 23%"}, {"frequency_cm-1": 150, "symmetry": "B2g", "relative_intensity": null, "raman_active": true, "kinetic_energy": "Ca 87%"}, {"frequency_cm-1": 160, "symmetry": "B3g", "relative_intensity": null, "raman_active": true, "kinetic_energy": "Ca 88%"}, {"frequency_cm-1": 165, "symmetry": "B1u (∥ c)", "relative_intensity": 16, "raman_active": false, "kinetic_energy": "Sr 63%, S 24%", "motion": "stretches Sr–S"}, {"frequency_cm-1": 181, "symmetry": "B3u (∥ a)", "relative_intensity": 18, "raman_active": false, "kinetic_energy": "S 78%, Ca 19%", "motion": "stretches Ca–S"}, {"frequency_cm-1": 189, "symmetry": "B2u (∥ b)", "relative_intensity": 95, "raman_active": false, "kinetic_energy": "S 53%, Ca 47%", "motion": "stretches Ca–S"}, {"frequency_cm-1": 212, "symmetry": "B3g", "relative_intensity": null, "raman_active": true, "kinetic_energy": "S 88%", "motion": "stretches Ca–S"}, {"frequency_cm-1": 213, "symmetry": "Ag", "relative_intensity": null, "raman_active": true, "kinetic_energy": "Ca 87%"}, {"frequency_cm-1": 215, "symmetry": "B1u (∥ c)", "relative_intensity": 75, "raman_active": false, "kinetic_energy": "Ca 50%, S 49%", "motion": "stretches Ca–S"}, {"frequency_cm-1": 219, "symmetry": "B2g", "relative_intensity": null, "raman_active": true, "kinetic_energy": "S 87%", "motion": "stretches Ca–S and Sr–S"}, {"frequency_cm-1": 221, "symmetry": "B3u (∥ a)", "relative_intensity": 100, "raman_active": false, "kinetic_energy": "S 67%, Ca 28%", "motion": "stretches Ca–S and Sr–S"}, {"frequency_cm-1": 242, "symmetry": "B1u (∥ c)", "relative_intensity": 29, "raman_active": false, "kinetic_energy": "S 91%"}, {"frequency_cm-1": 248, "symmetry": "Ag", "relative_intensity": null, "raman_active": true, "kinetic_energy": "S 87%"}, {"frequency_cm-1": 257, "symmetry": "B2u (∥ b)", "relative_intensity": 22, "raman_active": false, "kinetic_energy": "S 84%, Sr 16%", "motion": "stretches Sr–S"}]}, "ground_state": {"method": "r²SCAN", "program": "dft", "energy_above_hull_meV_per_atom": 18, "magnetic_order": "none"}, "notes_on_the_results": {"notes": ["The second strongest line, at 189 cm⁻¹, is 95% as strong as the strongest, so a small error could make them change places.", "The Born charges, as means over directions and each element's atoms, are 2.37 for Sr, 2.33 for Ca and −2.34 for S.", "The remaining notes are on the crystal's structure and ground state.", "Another structure of this formula, one from OQMD in space group P-3m1, lies 6 meV per atom below the crystal."]}, "run_times": {"this_property": ["r²SCAN DFPT Γ-point phonons, permittivity and Born charges with their ground state (6 atoms, 64 k-points, further k-points of its own for the field's response): 44 s on 4 vCPUs (Intel Xeon)."]}}